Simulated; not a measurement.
{"formula": "HfMoO4", "space_group": "C2/m", "property": "Bader charges", "method": {"name": "r²SCAN+U (U = 2.7 eV on Mo), with Bader's analysis of the density", "program": "our DFT code", "known_error": "In our tests on over 100 crystals, our DFT code's and VASP's mean charges of an element differed by 0.01 e in the median, and by about 0.3 e at most, in perchlorates, where our DFT code's match a calculation with all the electrons."}, "notes": ["Sites are numbered by element in the order of the structure's list, and are given only where an element's atoms differ by 0.05 e or more.", "A Bader charge is not an oxidation state: in a salt it's usually smaller, and in an alloy it also counts how the atoms share the space.", "Our own script averages the atoms' charges, and gives any maximum of the density on a bond between two like atoms of a non-metal or metalloid to those atoms.", "The values leave out spin–orbit coupling.", "The remaining notes are on the crystal's structure and ground state.", "The gap in r²SCAN+U may be too narrow, but a U on Mo or W can also open a gap in a crystal that is really a metal.", "r²SCAN+U can choose the wrong magnetic order, or give one to a crystal that really has none.", "With a U, an order of the d orbitals can distort a crystal far more than it really does."], "caution": "The crystal's structure or ground state is in some doubt; see the notes after the results.", "values": {"mean_charges_e": {"Hf": 2.75, "Mo": 2.41, "O": -1.29}, "charges_of_unlike_sites_e": {"O1": -1.32, "O2": -1.26}, "mean_basin_volumes_Å3": {"Hf": 10.0, "Mo": 10.8, "O": 13.0}}, "structure": {"cell": {"a": 6.747, "b": 6.711, "c": 3.216, "beta": 91.38}, "sites": [["Hf", "2a", 0, 0, 0], ["Mo", "2d", 0, 0.5, 0.5], ["O", "4h", 0, 0.1975, 0.5], ["O", "4i", 0.3098, 0, 0.0119]], "relaxed_in": "r²SCAN+U (U = 2.7 eV on Mo)", "starting_structure": "a calculated one from the Alexandria database"}, "ground_state": {"method": "r²SCAN+U", "program": "our DFT code", "energy_above_hull_meV_per_atom": 56, "magnetic_order": "antiferromagnetic"}, "notes_on_the_results": {"notes": ["The remaining notes are on the crystal's structure and ground state.", "The crystal's relaxation began in space group Cmmm with 6 atoms in the primitive cell, and didn't keep that symmetry.", "A U works against bonds between atoms of Mo or W, and favours moments in their place: in our tests with r²SCAN, it removed the pairs of MoO₂'s measured structure, and took the real La₂Mo₂O₇ from 9 to 67 meV per atom above the hull. Here such atoms have moments and lie near enough to bond, so those moments, the structure and any gap may be false, and the crystal may seem more stable than it is."]}, "run_times": {"this_property": ["Our DFT code, r²SCAN+U single point with Bader charges (12 atoms, 256 k-points, spin-polarised): 29 s on 16 vCPUs (AMD EPYC)."]}}